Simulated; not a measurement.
{"material": "amorphous In₆₃Ge₂₄Zn₁₃ oxide", "family": "amorphous oxide semiconductors", "design": {"base": "In", "second": "Zn", "second_percent": 13, "third": "Ge", "third_percent": 24, "fourth": null, "fourth_percent": 0}, "nominal_atomic_percent": {"Ge": 9.39, "In": 24.66, "O": 60.86, "Zn": 5.09}, "method": "The learned potential PET-MAD-S 1.6 cooled 6 melts of about 98 atoms (starting temperature 3300 to 4000 K) at 73 to 89 K/ps, with its pressure corrected to DFT's, to 45% of their starting temperature, and then to 300 K in a few ps. r²SCAN+rVV10 then relaxed each glass's atoms and volume at 0 K. Springs kept the hot anions from pairing. So fast a quench leaves more disorder than a real glass has, and the composition may really crystallise or unmix. VASP then calculated the cells in r²SCAN+rVV10 at one k-point, without spin. A cell counts as relaxed if no force is over 0.15 eV/Å. A learned potential proposes how the ions follow a strain or a field, and directions in which it slides are pinned. That can leave one cell's modulus a fifth too high. The moduli are Voigt's averages, an upper bound. Neighbours are counted within 1.32 times the cation's usual distance to its three nearest anions, and their means are over the cations. The mean bond length averages each kind of bond's median. The formation energy is from the elements' crystals and molecules, whose runs had their own cutoff and k-meshes, with no correction. The electrons' responses are plain r²SCAN's. ε∞ is from our DFT code, by perturbation theory on a 3×3×3 mesh, with the cells as VASP had relaxed them. The ions' part of κ is VASP's, with Born charges from a finite field at one k-point. The spectrum is VASP's, of independent electrons on a 3×3×3 mesh, with the empty bands raised by HSE06's shift. Tauc's line is fitted where α is 30,000 to 200,000 per cm, and no gap is given where it ends well below the cells' lowest transitions. The index is at 633 nm, from our DFT code's ε∞, with that spectrum's dispersion.", "check_against_measurements": {"summary": "Against measurements on dense films and bulk glasses of oxides and oxynitrides, this method's mean error, and its root-mean-square error in a change, were: density 1% low and 5% (45 cases); Young's modulus 18% low and 21% (29 cases); index 1% high and 3% (34 cases); dielectric constant κ 3% low and 37% (76 cases); Tauc gap 13% low and 23% (31 cases, and 1 with no value). Over amorphous materials of all sorts, they were 1% high and 2% for 50 bond lengths, and 1% high and 13% for 53 coordination numbers. No formation energy or thermal conductivity was compared. Those cases had ε∞ from VASP's finite field at one k-point, so the index and κ with our DFT code's ε∞ haven't been compared with measurements.", "properties": {"density": {"bar": "met", "least_change_taken_as_resolved": "12%"}, "Young's modulus": {"bar": "missed, with an error in a change of 21% (23% among films), against a bar of 11% and 64% for predicting no change", "least_change_taken_as_resolved": "26%"}, "refractive index": {"bar": "missed, with an error in a change of 4.1% among films, against a bar of 3.5% and 19% for predicting no change", "least_change_taken_as_resolved": "7%"}, "dielectric constant κ": {"bar": "missed, with an error in a change of 37% (45% among films), against a bar of 15% and 90% for predicting no change", "least_change_taken_as_resolved": "57%"}, "mean bond length": {"bar": "missed, with an error in a change of 2.7% among films, against a bar of 2% and 22% for predicting no change", "least_change_taken_as_resolved": "4%"}, "mean coordination number": {"bar": "missed, with an error in a change of 13% (15% among films), against a bar of 10% and 69% for predicting no change", "least_change_taken_as_resolved": "17%"}}}, "density_g_per_cm3": {"mean": 6.233, "standard_error": 0.032, "cells": 6}, "youngs_modulus_gpa": {"mean": 102.768, "standard_error": 4.591, "cells": 6}, "refractive_index": {"mean": 2.081, "standard_error": 0.01, "cells": 4}, "static_dielectric_constant": {"mean": 15.03, "standard_error": 0.995, "cells": 4}, "tauc_gap_ev": {"mean": 2.366, "standard_error": 0.029, "cells": 4}, "mean_coordination": {"mean": 5.271, "standard_error": 0.029, "cells": 6}, "mean_bond_length_angstrom": {"mean": 2.068, "standard_error": 0.004, "cells": 6}, "formation_energy_ev_per_atom": {"mean": -1.766, "standard_error": 0.003, "cells": 6}, "reuss_lower_bound_on_youngs_modulus_gpa": 94.076, "neighbours": {"Ge": {"O": {"number": 4.582, "median_distance_angstrom": 1.802}}, "In": {"O": {"number": 5.701, "median_distance_angstrom": 2.16}}, "O": {"Ge": {"number": 0.708, "median_distance_angstrom": 1.802}, "In": {"number": 2.306, "median_distance_angstrom": 2.16}, "Zn": {"number": 0.376, "median_distance_angstrom": 2.006}}, "Zn": {"O": {"number": 4.467, "median_distance_angstrom": 2.006}}}, "spectrum": {"note": "Near and below the gap it includes the defect states that so fast a quench leaves.", "photon_energy_ev": [1.4, 1.9, 2.4, 2.9, 3.4, 3.9, 4.4, 4.9, 5.4], "epsilon_2": [0.0, 0.025, 0.053, 0.157, 0.44, 0.813, 1.078, 1.329, 1.525]}, "notes_on_the_results": {"remarks": ["HSE06's highest filled and lowest empty levels at Γ, which may be a defect's, lie 1.78, 2.30, 2.64, 2.54 eV apart in the cells. It puts the six levels on each side of the gap 1.17 eV further apart, on average, than r²SCAN does.", "Tauc's line is fitted to the cells' mean r²SCAN spectrum of independent electrons, raised by that much, where α is 30,000 to 200,000 cm⁻¹. α first reaches 10,000 cm⁻¹ at 2.90 eV and 100,000 cm⁻¹ at 4.35 eV, in the mean spectrum without one cell whose r²SCAN gap is under 1 eV and under half of the widest cell's.", "The cells' own indices are 2.076, 2.106, 2.059, 2.085, and those cells' mean density is 6.227 g/cm³."]}, "run_times": ["r²SCAN response to a field in our DFT code, 4 runs (97 to 100 atoms): 27 to 33 s each on one H100."]}